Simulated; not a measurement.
{"material": "amorphous SiO₂/largely crystalline HfO₂ with an oxide layer of 75% Ac and 25% Gd", "family": "dipole layers between amorphous silica and largely crystalline hafnia", "design": {"dopant": "Gd", "codopant": "Ac", "share": 75}, "added_cations_1e14_per_cm2": {"Ac": 5.44, "Gd": 1.81}, "method": "Learned potentials made this structure. NEP89 quenched the two films, and PET-MAD relaxed them, and then, with every mass set to 25 u, melted the middle of the stack at 5000 K, held it at 3200 K for 4.5 ps, cooled it to 1400 K in 9 ps and then to 100 K, and relaxed it. r²SCAN in VASP at 420 eV (PAW, Γ point, dipole correction) then relaxed it for up to 12 steps, towards 0.12 eV/Å. Atoms tagged 0 stayed where the potentials put them, and those tagged 2 moved as one body. A threshold shift is the vacuum step of a blank, which is the same stack with a layer of HfO₂, less this stack's. The learned potential is poor for open 4f shells, so it melted Y in place of Gd, and only the DFT relaxation tells the two apart. There Gd is trivalent, with its 4f electrons held in the core, so their levels are left out of the gap. Our DFT code has no PAW file of Eu, Gd or Yb with 4f in the core, so VASP calculated these cells. The undoped ones are our DFT code's.", "check_against_measurements": "This method missed its check: for six elements, differences between mean shifts were 0.32 V off, where 0.25 was allowed and predicting no change gives 0.44. That supports a large change's direction, and not its size. The other quantities are unchecked. No measured shift was compared for Ac. Measured with Gd alone, in other stacks: about −0.35 V from a cap of unknown dose, though +0.11 V without the gate's silicon overlayer (Caraveo-Frescas et al., Applied Physics Letters, 2012).", "limits": "There is no silicon channel, gate metal or fixed charge, and the layer was put at the interface by hand. The potentials have no explicit long-range electrostatics. PET-MAD's energies favour large dipoles more than r²SCAN's do, so it probably exaggerates differences between layers. The slab's free faces can set its gap. The melt's height is fixed by an assumed volume for each oxide, which the added thickness mostly repeats.", "note": "This is one small glass. Its step scatters from glass to glass by 0.6 to 1.2 V, depending on the layer, so only the mean of many is a prediction. A state's shares are of its weight inside VASP's PAW spheres, and another division would give other shares.", "zero_of_the_shifts": "The blank only adds HfO₂ to HfO₂, which should shift nothing, yet its vacuum step lies 0.26 ± 0.05 V from that of the stack with no layer, for an unknown cause. So the zero of these shifts is unsure by about that much, and those from the blank were mostly more negative than the measured ones.", "threshold_shift_of_all_cells_V": {"mean": -0.62, "standard_error": 0.065, "cells": 128, "mean_from_the_stack_with_no_layer": -0.355}, "r2SCAN": {"vacuum_step_hafnia_less_silica_eV": -0.363, "slab_gap_eV": 4.011, "highest_filled_state_shares": {"O": 0.95, "Si": 0.0, "Hf": 0.05, "Ac": 0.0, "Gd": 0.0}, "lowest_empty_state_shares": {"O": 0.55, "Si": 0.2, "Hf": 0.01, "Ac": 0.1, "Gd": 0.14}, "threshold_shift_V": -0.866, "largest_force_left_eV_per_angstrom": 0.106, "dopants": {"Ac": {"effective_coordination_number": 6.25, "oxygen_bond_angstrom": 2.553, "share_of_its_oxygens_on_Si": 0.5, "share_of_its_oxygens_on_Hf": 0.63}, "Gd": {"effective_coordination_number": 5.2, "oxygen_bond_angstrom": 2.266, "share_of_its_oxygens_on_Si": 1.0, "share_of_its_oxygens_on_Hf": 0.0}}, "Si_O_Si_bridges": 37, "oxygens_on_one_Si": 21, "O_O_bonds": 0}, "structure_from_the_learned_potentials": {"cell_angstrom": [10.5, 10.5, 30.0], "elements": "O Si O O Si Si O O O O O Si O Si O Si O O Si O O O O Si Si O Si O Si O Si O O O Si Si O O Si O O O Si O Si O Si Si Si O O O Si Si O O O Si O O O O O O O Si O O O O O O O O O Hf Hf O O O O O O O O Hf O O O O O O O Hf O O O O O O Hf Hf O O O O Hf O Hf Hf O O O Hf Hf O O O O Hf O O O Hf O Hf O O O Hf Hf Hf O Hf O Hf O Hf Hf Hf Hf O O Hf Ac O Ac O Ac O O O O Gd O O Ac O Ac O O O Ac Gd", "tags": "10000011001001100010110110111100101010111001000100110000111000100000101021221112222212211222121221111221111112211112122111212222222222111122111111111111111111111111", "positions_angstrom": [[8.446, 9.505, 9.917], [5.124, 1.172, 6.469], [5.323, 3.706, 8.807], [8.865, 1.651, 6.172], [7.66, 2.62, 6.691], [10.136, 1.412, 7.142], [7.97, 10.334, 15.391], [5.241, 1.204, 12.925], [8.237, 4.099, 6.438], [4.528, 6.225, 8.813], [0.095, 7.265, 13.162], [8.641, 9.618, 8.299], [7.549, 8.554, 5.447], [5.42, 0.626, 11.424], [7.303, 5.711, 13.187], [0.167, 6.698, 8.833], [8.772, 8.165, 7.597], [3.753, 8.69, 9.274], [2.887, 10.0, 9.704], [9.89, 0.076, 8.02], [0.761, 2.152, 10.548], [3.866, 8.372, 15.762], [0.75, 8.021, 8.037], [10.4, 3.13, 14.379], [0.544, 7.633, 14.687], [2.434, 0.303, 8.332], [7.27, 8.708, 10.812], [8.168, 7.902, 11.831], [7.682, 4.507, 14.182], [3.243, 4.27, 10.137], [5.025, 7.752, 8.857], [9.002, 6.321, 5.628], [6.142, 1.784, 10.536], [10.246, 2.674, 8.17], [2.557, 9.396, 15.924], [6.013, 2.256, 9.004], [3.943, 0.434, 10.701], [3.163, 4.462, 7.409], [10.301, 3.061, 9.736], [9.78, 10.035, 13.367], [6.307, 9.802, 11.522], [3.552, 1.296, 6.088], [1.809, 5.321, 7.107], [0.316, 3.249, 15.928], [9.44, 5.14, 6.657], [1.423, 5.681, 8.66], [2.34, 0.419, 6.723], [9.359, 0.361, 14.658], [8.935, 7.883, 5.988], [7.305, 10.165, 7.574], [1.662, 9.706, 10.665], [10.249, 0.196, 16.058], [4.047, 4.688, 8.801], [1.264, 8.144, 6.488], [5.156, 1.198, 8.107], [0.493, 4.634, 6.387], [6.29, 7.847, 9.872], [5.484, 2.426, 14.039], [9.514, 4.188, 10.47], [9.471, 5.82, 8.134], [0.996, 1.225, 6.317], [10.416, 8.448, 5.584], [9.382, 1.906, 14.179], [2.024, 6.709, 6.241], [6.22, 2.295, 5.979], [6.49, 9.203, 6.526], [7.465, 2.416, 8.295], [5.609, 8.139, 7.381], [10.296, 7.072, 10.34], [2.268, 9.375, 6.2], [6.923, 3.131, 13.79], [5.518, 10.246, 5.791], [4.31, 4.922, 24.503], [5.496, 6.646, 18.858], [6.795, 10.171, 22.735], [8.27, 3.171, 24.122], [1.503, 8.454, 19.321], [5.481, 8.382, 20.85], [2.602, 2.935, 19.236], [1.545, 3.168, 22.736], [4.312, 8.42, 24.5], [6.792, 3.172, 22.74], [9.517, 3.18, 22.535], [4.313, 1.421, 24.5], [7.467, 5.044, 15.689], [5.68, 4.922, 23.03], [4.27, 10.173, 22.543], [0.009, 3.512, 18.812], [5.316, 3.491, 18.745], [1.545, 6.668, 22.739], [1.87, 1.416, 24.55], [9.565, 1.423, 24.488], [0.203, 4.959, 20.922], [0.431, 4.918, 23.022], [2.461, 10.331, 19.371], [7.124, 8.422, 24.551], [1.87, 4.916, 24.552], [8.165, 4.871, 20.681], [7.948, 3.604, 18.313], [4.977, 1.414, 20.764], [1.572, 4.826, 19.36], [0.434, 8.417, 23.019], [4.266, 6.673, 22.544], [5.493, 4.939, 20.896], [2.778, 6.729, 18.845], [1.546, 8.941, 14.683], [6.693, 8.368, 19.001], [1.972, 4.848, 17.33], [6.756, 4.967, 19.23], [0.435, 1.417, 23.019], [7.125, 1.42, 24.55], [5.32, 9.897, 18.751], [10.355, 9.735, 18.664], [9.189, 10.268, 20.347], [4.18, 3.269, 20.404], [1.87, 8.419, 24.55], [7.148, 8.177, 16.923], [6.794, 6.671, 22.74], [1.547, 10.168, 22.734], [4.148, 6.69, 20.45], [0.247, 6.6, 18.902], [5.31, 2.072, 15.604], [9.563, 4.923, 24.496], [8.957, 9.284, 16.875], [9.565, 8.419, 24.491], [8.271, 6.669, 24.123], [4.265, 3.176, 22.545], [9.518, 6.672, 22.534], [7.123, 4.921, 24.553], [3.016, 3.167, 24.129], [8.271, 10.169, 24.12], [5.682, 1.42, 23.028], [9.521, 10.172, 22.534], [3.017, 10.167, 24.126], [0.172, 8.392, 20.885], [9.264, 3.122, 20.375], [0.059, 1.379, 20.761], [9.34, 6.667, 20.426], [3.017, 6.667, 24.129], [5.683, 8.421, 23.028], [4.161, 10.039, 20.395], [8.076, 1.493, 20.165], [3.0, 4.986, 20.744], [2.819, 6.634, 16.769], [6.012, 7.119, 15.211], [1.886, 8.578, 17.222], [6.506, 1.55, 17.898], [8.147, 8.439, 20.464], [9.627, 5.201, 17.012], [1.372, 6.386, 15.354], [9.764, 7.753, 15.739], [4.294, 5.608, 15.941], [9.36, 4.386, 13.916], [9.2, 5.919, 11.965], [4.224, 3.398, 13.646], [2.952, 8.327, 20.752], [3.043, 3.338, 15.732], [7.94, 10.064, 18.47], [2.739, 2.733, 11.698], [8.089, 6.51, 18.728], [1.29, 3.183, 13.569], [2.687, 0.48, 16.183], [1.099, 1.314, 18.064], [10.387, 8.99, 11.644]]}, "structure_after_r2SCAN": {"cell_angstrom": [10.5, 10.5, 30.0], "elements": "O Si O O Si Si O O O O O Si O Si O Si O O Si O O O O Si Si O Si O Si O Si O O O Si Si O O Si O O O Si O Si O Si Si Si O O O Si Si O O O Si O O O O O O O Si O O O O O O O O O Hf Hf O O O O O O O O Hf O O O O O O O Hf O O O O O O Hf Hf O O O O Hf O Hf Hf O O O Hf Hf O O O O Hf O O O Hf O Hf O O O Hf Hf Hf O Hf O Hf O Hf Hf Hf Hf O O Hf Ac O Ac O Ac O O O O Gd O O Ac O Ac O O O Ac Gd", "tags": "10000011001001100010110110111100101010111001000100110000111000100000101021221112222212211222121221111221111112211112122111212222222222111122111111111111111111111111", "positions_angstrom": [[8.427, 9.51, 9.909], [5.124, 1.172, 6.469], [5.323, 3.706, 8.807], [8.865, 1.651, 6.172], [7.66, 2.62, 6.691], [10.136, 1.412, 7.142], [7.738, 10.342, 15.402], [5.076, 1.151, 12.858], [8.237, 4.099, 6.438], [4.528, 6.225, 8.813], [-0.011, 7.139, 13.052], [8.641, 9.618, 8.299], [7.549, 8.554, 5.447], [5.394, 0.602, 11.382], [7.174, 5.554, 13.069], [0.167, 6.698, 8.833], [8.772, 8.165, 7.597], [3.753, 8.69, 9.274], [2.879, 9.991, 9.698], [9.89, 0.076, 8.02], [0.664, 2.034, 10.574], [3.67, 8.235, 15.576], [0.75, 8.021, 8.037], [10.294, 2.978, 14.295], [0.375, 7.517, 14.586], [2.434, 0.303, 8.332], [7.256, 8.7, 10.802], [8.102, 7.812, 11.776], [7.544, 4.364, 14.09], [3.233, 4.258, 10.118], [5.025, 7.752, 8.857], [9.002, 6.321, 5.628], [6.155, 1.758, 10.522], [10.246, 2.674, 8.17], [2.381, 9.263, 15.765], [6.013, 2.256, 9.004], [3.946, 0.432, 10.621], [3.163, 4.462, 7.409], [10.239, 2.973, 9.758], [9.42, 9.843, 13.311], [6.294, 9.792, 11.511], [3.552, 1.296, 6.088], [1.809, 5.321, 7.107], [0.17, 3.008, 15.86], [9.44, 5.14, 6.657], [1.423, 5.681, 8.66], [2.34, 0.419, 6.723], [9.124, 0.249, 14.582], [8.935, 7.883, 5.988], [7.305, 10.165, 7.574], [1.673, 9.689, 10.67], [10.068, 0.003, 15.921], [4.047, 4.688, 8.801], [1.264, 8.144, 6.488], [5.156, 1.198, 8.107], [0.493, 4.634, 6.387], [6.287, 7.852, 9.846], [5.371, 2.349, 13.984], [9.426, 4.121, 10.414], [9.471, 5.82, 8.134], [0.996, 1.225, 6.317], [10.416, 8.448, 5.584], [9.293, 1.755, 14.01], [2.024, 6.709, 6.241], [6.22, 2.295, 5.979], [6.49, 9.203, 6.526], [7.465, 2.416, 8.295], [5.609, 8.139, 7.381], [10.26, 7.058, 10.318], [2.268, 9.375, 6.2], [6.836, 2.972, 13.665], [5.518, 10.246, 5.791], [4.048, 4.687, 24.277], [5.286, 6.423, 18.666], [6.533, 9.936, 22.51], [8.008, 2.936, 23.896], [1.287, 8.253, 19.151], [5.252, 8.145, 20.66], [2.414, 2.769, 18.952], [1.283, 2.933, 22.511], [4.05, 8.185, 24.274], [6.53, 2.937, 22.514], [9.255, 2.945, 22.309], [4.051, 1.186, 24.274], [7.252, 4.885, 15.584], [5.418, 4.687, 22.804], [4.008, 9.938, 22.317], [-0.188, 3.317, 18.642], [5.091, 3.312, 18.531], [1.283, 6.433, 22.513], [1.608, 1.181, 24.324], [9.303, 1.188, 24.263], [-0.026, 4.742, 20.723], [0.169, 4.684, 22.796], [2.24, 10.111, 19.195], [6.862, 8.188, 24.325], [1.607, 4.681, 24.326], [7.93, 4.658, 20.515], [7.773, 3.34, 18.256], [4.722, 1.192, 20.522], [1.347, 4.616, 19.176], [0.172, 8.182, 22.793], [4.004, 6.438, 22.318], [5.269, 4.709, 20.686], [2.567, 6.567, 18.683], [1.352, 8.845, 14.508], [6.487, 8.128, 18.822], [1.723, 4.758, 17.168], [6.547, 4.742, 19.041], [0.173, 1.182, 22.793], [6.863, 1.185, 24.324], [5.09, 9.614, 18.566], [10.116, 9.476, 18.474], [8.954, 10.032, 20.16], [3.961, 3.062, 20.169], [1.608, 8.184, 24.324], [6.996, 8.002, 16.77], [6.532, 6.436, 22.514], [1.285, 9.934, 22.508], [3.929, 6.479, 20.24], [0.042, 6.398, 18.731], [5.198, 1.937, 15.521], [9.301, 4.689, 24.27], [8.754, 9.12, 16.756], [9.303, 8.185, 24.265], [8.009, 6.434, 23.897], [4.003, 2.942, 22.319], [9.255, 6.437, 22.308], [6.861, 4.686, 24.327], [2.753, 2.932, 23.903], [8.009, 9.935, 23.894], [5.42, 1.186, 22.802], [9.258, 9.937, 22.308], [2.755, 9.932, 23.9], [-0.057, 8.181, 20.689], [9.002, 2.909, 20.144], [-0.186, 1.147, 20.54], [9.112, 6.441, 20.223], [2.755, 6.432, 23.903], [5.421, 8.187, 22.802], [3.932, 9.805, 20.186], [7.844, 1.254, 20.013], [2.794, 4.768, 20.524], [2.624, 6.51, 16.634], [5.802, 6.96, 15.043], [1.701, 8.43, 17.05], [6.309, 1.285, 17.781], [7.923, 8.186, 20.292], [9.483, 5.038, 16.818], [1.199, 6.275, 15.223], [9.567, 7.627, 15.591], [4.095, 5.484, 15.853], [9.234, 4.261, 13.92], [9.095, 5.817, 11.909], [4.148, 3.366, 13.627], [2.732, 8.111, 20.574], [2.936, 3.187, 15.769], [7.723, 9.825, 18.367], [2.719, 2.672, 11.704], [7.874, 6.269, 18.555], [1.175, 3.113, 13.489], [2.518, 0.342, 16.019], [0.842, 1.11, 17.894], [10.37, 8.936, 11.656]]}, "run_times": ["melt and quench of 2 cells with the learned potential PET-MAD, 64 runs (164 atoms): 2,941 to 5,178 s each on 4 vCPUs (AMD EPYC, Intel Xeon).", "r²SCAN relaxation in VASP, 128 runs (164 atoms): 1,108 to 4,688 s each on 16 vCPUs (AMD EPYC, Intel Xeon).", "HSE06 single point in VASP, 4 runs (164 atoms): 1,620 to 2,258 s each on 16 vCPUs (AMD EPYC, Intel Xeon)."]}